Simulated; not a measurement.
{"reaction": "AlMe2(OCH2CF3) → AlMe2 + OCH2CF3", "what": "Loss of OCH2CF3 from dimethyl(2,2,2-trifluoroethoxo)aluminium as a radical, in the gas", "ligands": {"Me": "methyl", "OCH2CF3": "2,2,2-trifluoroethoxo"}, "about": "Each species is calculated as one uncharged molecule in vacuum, in its lowest form found, whatever its form in a real solid, liquid or vapour. Molecules are chosen to fill series, and some have never been made.", "series": ["Loss of OCH2CF3 from MMe2(OCH2CF3) as a radical, in the gas", "Loss of X from AlMe2X as a radical, in the gas"], "method": {"program": "The DFT code, in Gaussian basis sets, with all electrons and scalar relativity (X2C).", "structures": "Shapes, conformers and spins were searched with the learned potential OrbMol-v2. The lowest few of each spin were then relaxed in PBE0-D3(BJ), which also gave the harmonic vibrations. That used x2c-TZVPPall on C and H, and the energies' basis on other atoms.", "energies": "Single points on those structures, each with a search for lower electronic states, in x2c-TZVPPall (quadruple zeta from K on) with added diffuse functions, and with no counterpoise correction. Open shells are unrestricted, and so is a singlet where that lowers it. Each species has the spin that is lowest in ωB97M-V, which is the main method. ωB97M(2) is a double hybrid.", "CCSD(T)": "On restricted Hartree–Fock orbitals, in x2c-TZVPPall, plus MP2's change on going to x2c-QZVPPall with added diffuse functions. Hf to Hg instead have cc-pwCVTZ-PP and cc-pwCVQZ-PP, with core potentials. The valence is correlated, with any shells just under it, and the rest is frozen. It isn't extrapolated to a complete basis.", "thermal_terms": "An ideal gas at 1 bar, of rigid rotors with PBE0-D3(BJ)'s unscaled harmonic vibrations. The entropy of modes under about 100 cm⁻¹ is damped by Grimme's formula. Only one conformer counts, so entropies and free energies of floppy molecules are rough. All the methods share these terms, and the spin–orbit shift.", "charges_and_bond_orders": "Intrinsic charges and spin populations come from the DFT code's own form of intrinsic atomic orbitals, and bond orders are Wiberg–Mayer indices in similar orbitals.", "spin_orbit_coupling": "Only degenerate radicals' first-order lowering is counted, from their PBE0 orbitals, or for a free atom from the DFT code's built-in PBE atom."}, "check_against_measurements": "This reaction counts as unchecked, as the check had too few cases like it. On 36 measured main-group bond enthalpies (nearly all to H, halogens or alkyls, and none of them to Ga or In), ωB97M-V is off by a mean of 10 kJ/mol (3.1%), and passes the marks that were set beforehand.", "check_of_the_search": "Of 139 random reactions that were searched again, with 2.5 times the effort and other random starts, 0 of 263 species and 2 of 32 saddles came out over 4 kJ/mol lower. The largest fall in a barrier was 41 kJ/mol (13%). The reaction enthalpies moved by a mean of 0.1 kJ/mol (0.04%). That leaves out 1 whose repeat hadn't ended.", "products_less_reactants": {"enthalpy_at_298_K_kJ_per_mol": {"ωB97M-V": 510.1, "PBE0-D3(BJ)": 475.9, "r²SCAN-D4": 476.8, "ωB97M(2)": 509.1, "CCSD(T)": 512.6}, "agreement": "The 5 values agree on its sign. They span 37 kJ/mol, or 7% of ωB97M-V's.", "its_parts_kJ_per_mol": {"ωB97M-V electronic energy": 525.6, "spin–orbit shift": 0.0, "PBE0-D3(BJ) zero-point energy": -16.4, "heating to 298 K": 0.9}, "PBE0-D3(BJ)_entropy_at_298_K_J_per_mol_K": 173, "ωB97M-V_Gibbs_energy_at_1_bar_kJ_per_mol": {"298 K": 459, "500 K": 421, "700 K": 383}, "D3(BJ)_dispersion's_part_of_PBE0's_value_kJ_per_mol": 7.5}, "the_broken_bond_in_PBE0-D3(BJ)": {"ligand": "OCH2CF3", "distances_Å": {"Al–O": 1.714}, "bond_order": 0.75, "relaxed_force_constant_N_per_m": 351, "ligand's_intrinsic_charge_e": -0.52, "ligand's_Bader_charge_e": -0.87, "electronic_energy_to_part_the_unrelaxed_fragments_kJ_per_mol": 500, "their_relaxation_afterwards_kJ_per_mol": {"the rest": -3, "the ligand": -5}}, "ceilings_on_the_rate": {"method": "A rough ceiling, as no path was searched: the equilibrium constant, times the rate at which the two products would rejoin if every collision of hard spheres 5 Å across did so, and at most kT/h. A barrier to rejoining, a change of spin or the need to line up makes the real rate lower, perhaps by powers of ten. It's the forward rate alone, in the high-pressure limit, so a small molecule at a reactor's pressure can be far slower, and a surface far faster. The rates aren't checked against measurements, and an error of 10 kJ/mol changes one 8-fold at 300 °C. The methods share their entropies, whose error can be tenfold too, and isn't in the spread.", "200 °C": {"log10_of_the_rate_per_s": {"ωB97M-V": -37.2, "PBE0-D3(BJ)": -33.4, "r²SCAN-D4": -33.5, "ωB97M(2)": -37.1, "CCSD(T)": -37.5}, "spread_across_methods_in_powers_of_ten": 4.1, "in_ωB97M-V": {"set_by": "the products' parting", "ΔH_kJ_per_mol": 509, "log10_of_the_prefactor_of_exp(−ΔH/RT)_per_s": 19.0}}, "300 °C": {"log10_of_the_rate_per_s": {"ωB97M-V": -27.3, "PBE0-D3(BJ)": -24.2, "r²SCAN-D4": -24.3, "ωB97M(2)": -27.2, "CCSD(T)": -27.5}, "spread_across_methods_in_powers_of_ten": 3.3, "in_ωB97M-V": {"set_by": "the products' parting", "ΔH_kJ_per_mol": 508, "log10_of_the_prefactor_of_exp(−ΔH/RT)_per_s": 19.0}}, "400 °C": {"log10_of_the_rate_per_s": {"ωB97M-V": -20.4, "PBE0-D3(BJ)": -17.7, "r²SCAN-D4": -17.8, "ωB97M(2)": -20.3, "CCSD(T)": -20.6}, "spread_across_methods_in_powers_of_ten": 2.8, "in_ωB97M-V": {"set_by": "the products' parting", "ΔH_kJ_per_mol": 508, "log10_of_the_prefactor_of_exp(−ΔH/RT)_per_s": 19.0}}}, "species": [{"species": "AlMe2(OCH2CF3)", "name": "dimethyl(2,2,2-trifluoroethoxo)aluminium", "formula": "C4H8AlF3O", "spin": "singlet", "starts_relaxed": {"by the learned potential": 32, "by DFT, until clearly higher": 3}, "in_PBE0-D3(BJ)": {"bonds_to_the_centre": [{"ligand": "Me", "count": 2, "distances_Å": {"Al–C": 1.94}, "bond_order": 0.84, "relaxed_force_constant_N_per_m": 240, "ligand's_intrinsic_charge_e": -0.37}, {"ligand": "OCH2CF3", "count": 1, "distances_Å": {"Al–O": 1.714}, "bond_order": 0.75, "relaxed_force_constant_N_per_m": 351, "ligand's_intrinsic_charge_e": -0.52}], "angles_degrees": {"C–Al–C": [126], "C–Al–O": [115, 119]}, "centre's_charge_e": {"intrinsic": 1.28, "Bader": 2.36}, "dipole_moment_D": 2.27, "highest_filled_level_eV": -7.87, "orbital_gap_eV": 7.32, "zero_point_energy_kJ_per_mol": 312.0, "entropy_at_298_K_J_per_mol_K": 461, "strongest_harmonic_infrared_bands_[cm⁻¹,km/mol]": [[793, 180], [1185, 225], [1221, 226], [1230, 180], [1304, 132]], "atoms_Å": "Al 0.000 0.000 0.000; C -0.134 -1.852 -0.560; H -1.173 -2.190 -0.598; H 0.314 -2.014 -1.542; H 0.381 -2.508 0.149; C -0.961 0.813 1.485; H -0.728 1.870 1.627; H -0.723 0.299 2.421; H -2.043 0.725 1.350; F 2.546 1.598 1.284; C 2.787 2.193 0.100; F 3.776 1.513 -0.483; F 3.235 3.428 0.355; C 1.534 2.242 -0.751; O 1.028 0.978 -0.961; H 0.837 2.912 -0.231; H 1.811 2.715 -1.699"}}, {"species": "AlMe2", "name": "dimethylaluminium", "formula": "C2H6Al", "spin": "doublet", "⟨S²⟩_in_ωB97M-V": 0.751, "starts_relaxed": {"by the learned potential": 16, "by DFT, until clearly higher": 1}, "in_PBE0-D3(BJ)": {"bonds_to_the_centre": [{"ligand": "Me", "count": 2, "distances_Å": {"Al–C": 1.969}, "bond_order": 0.87, "relaxed_force_constant_N_per_m": 207, "ligand's_intrinsic_charge_e": -0.38}], "angles_degrees": {"C–Al–C": [118]}, "centre's_charge_e": {"intrinsic": 0.76, "Bader": 1.49}, "centre's_intrinsic_spin_population": 0.82, "dipole_moment_D": 0.43, "highest_filled_level_eV": -4.98, "orbital_gap_eV": 3.22, "zero_point_energy_kJ_per_mol": 182.5, "entropy_at_298_K_J_per_mol_K": 312, "strongest_harmonic_infrared_bands_[cm⁻¹,km/mol]": [[672, 60], [738, 74], [1185, 15], [3021, 20], [3096, 20]], "atoms_Å": "Al 0.000 0.000 0.000; C 1.318 0.238 1.444; H 0.907 0.658 2.362; H 1.767 -0.732 1.685; H 2.128 0.891 1.100; C 0.656 -0.666 -1.733; H 1.182 -1.616 -1.586; H -0.125 -0.820 -2.479; H 1.383 0.043 -2.143"}}, {"species": "OCH2CF3", "name": "2,2,2-trifluoroethoxyl radical", "formula": "C2H2F3O", "smiles": "[O]CC(F)(F)F", "spin": "doublet", "⟨S²⟩_in_ωB97M-V": 0.754}], "run_times": ["search over shapes, conformers and spins, with the learned potential OrbMol-v2, 3 runs (8 to 17 atoms): 25 to 171 s each on 4 vCPUs (AMD EPYC, Intel Xeon).", "PBE0-D3(BJ) relaxations and vibrations, in the DFT code (17 atoms): 281 s on 8 vCPUs (AMD EPYC).", "single points in four functionals, with PBE0's charges and bond orders, in the DFT code (17 atoms): 79 s on 8 vCPUs (AMD EPYC).", "PBE0-D3(BJ) relaxations and vibrations, in the DFT code, 2 runs (8 to 9 atoms): 30 to 200 s each on 4 vCPUs (AMD EPYC).", "single points in four functionals, with PBE0's charges and bond orders, in the DFT code, 2 runs (8 to 9 atoms): 47 to 88 s each on 4 vCPUs (AMD EPYC).", "CCSD(T) in a triple-zeta basis, and MP2 in a quadruple-zeta one, in the DFT code (17 atoms): 393 s on 16 vCPUs (AMD EPYC).", "CCSD(T) in a triple-zeta basis, and MP2 in a quadruple-zeta one, in the DFT code, 2 runs (8 to 9 atoms): 18 to 290 s each on 8 vCPUs (AMD EPYC).", "PBE0-D3(BJ) single points of the two unrelaxed fragments, in the DFT code (8 atoms): 19 s on 4 vCPUs (AMD EPYC)."]}